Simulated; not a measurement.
{"formula": "CsLiTcBr6", "space_group": "P312", "property": "Bader charges", "method": {"name": "r²SCAN+rVV10, with Bader's analysis of the density", "program": "our DFT code", "known_error": "In our tests on over 100 crystals, our DFT code's and VASP's mean charges of an element differed by 0.01 e in the median, and by about 0.3 e at most, in perchlorates, where our DFT code's match a calculation with all the electrons."}, "notes": ["A Bader charge is not an oxidation state: in a salt it's usually smaller, and in an alloy it also counts how the atoms share the space.", "Our own script averages the atoms' charges, and gives any maximum of the density on a bond between two like atoms of a non-metal or metalloid to those atoms.", "The remaining notes are on the crystal's structure and ground state.", "Without a U, the gap in r²SCAN+rVV10 of a compound with moments on an open d shell can be several times too narrow.", "r²SCAN+rVV10 can choose the wrong magnetic order, or give one to a crystal that really has none."], "structure": {"cell": {"a": 6.707, "c": 8.13}, "sites": [["Cs", "1a", 0, 0, 0], ["Li", "1d", "1/3", "2/3", 0.5], ["Tc", "1f", "2/3", "1/3", 0.5], ["Br", "6l", 0.3699, 0.0184, 0.6796]], "relaxed_in": "r²SCAN+rVV10", "starting_structure": "a calculated one from the Alexandria database"}, "values": {"mean_charges_e": {"Cs": 0.88, "Li": 0.91, "Tc": 1.45, "Br": -0.54}, "mean_basin_volumes_Å3": {"Cs": 39.3, "Li": 3.7, "Tc": 13.8, "Br": 37.4}}, "ground_state": {"method": "r²SCAN+rVV10", "program": "our DFT code", "energy_above_hull_meV_per_atom": 81, "magnetic_order": "antiferromagnetic"}, "notes_on_the_results": {"notes": ["The basins leave out 11% of the cell, where the density is under 0.001 electrons per bohr³."]}, "run_times": {"this_property": ["Our DFT code, r²SCAN+rVV10 single point with Bader charges (18 atoms, 96 k-points, spin-polarised): 67 s on 16 vCPUs (Intel Xeon)."]}}